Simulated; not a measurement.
{"formula": "MgCN2", "space_group": "R-3m", "property": "thermal expansion", "method": {"name": "the quasi-harmonic approximation to first order (Grüneisen's relation), by finite displacements in r²SCAN", "program": "The DFT code for the forces and stresses, with our own scripts for the phonons and their sums", "known_error": "In our test of r²SCAN on 31 insulators without moments, mostly simple and all bonded in three dimensions, the mean coefficient near 300 K was typically 9% from the measured one, and nine in ten were within 20%, while the seven whose axes were compared, all uniaxial, were typically 1 × 10⁻⁶/K off along an axis and 4 at worst, which a crystal that expands more may exceed."}, "notes": ["The phonons are frozen waves at 3 special wavevectors, in supercells of up to 16 atoms, with the crystal pulled and pushed by up to 0.8%.", "The modes and the stiffness are kept as at 0 K, so above 300 K a real crystal's coefficient usually rises further than these do.", "The full quasi-harmonic approximation, which lets the crystal soften as it swells, tends to overshoot in insulators. Here the full approximation takes each frequency as a straight line in the strain. In our test on seven cubic crystals, a fifth to a third of its rise over the first-order value came from that simplification.", "The listed modes are at the volume of 0 K, and their Grüneisen parameters are for pressure from all sides. A single mode's is less sure than a group's, above all at a low frequency.", "Left out are defects, melting and other changes of phase, and any anharmonicity beyond the modes' shift with strain.", "A mean coefficient is over the directions, and at one temperature unless a range is named. The bulk moduli are Reuss's bound. Those at 0 and 300 K are the static lattice's at those temperatures' volumes, so they have only the softening that comes from swelling. The modes are grouped by frequency, and their Grüneisen parameters are weighted by heat capacity. Those, the thermal pressures and any compliances are at the volume of 0 K with zero-point motion, and the mean coefficient is the thermal pressure over three times the modulus there.", "Wavevectors q are in the reciprocal axes of the conventional cell.", "The remaining notes are on the crystal's structure and ground state.", "The gap in r²SCAN is typically 20 to 30% too narrow, by our tests."], "caution": "Some of these results are doubtful; see the notes after them.", "structure": {"cell": {"a": 3.264, "c": 14.125}, "sites": [["Mg", "3a", 0, 0, 0], ["C", "3b", 0, 0, 0.5], ["N", "6c", 0, 0, 0.4134]], "relaxed_in": "r²SCAN", "starting_structure": "a calculated one from the Materials Project"}, "values": {"mean_linear_expansion_at_300_K_1e-6_per_K": 11.2, "expansion_by_axis_at_300_K_1e-6_per_K": {"a": 15.2, "b": 15.2, "c": 3.2}, "thermal_pressure_by_axis_at_300_K_MPa_per_K": {"a": 3.1, "b": 3.1, "c": 2.9}, "compliances_at_0_K_per_TPa": {"S11 + S12": 5.61, "S13": -0.8, "S33": 2.79}, "mean_linear_expansion_by_temperature_1e-6_per_K": {"100 K": 3.6, "200 K": 9.1, "300 K": 11.2, "400 K": 12.1, "500 K": 12.6, "700 K": 13.2, "1000 K": 13.6, "1300 K": null}, "mean_linear_expansion_from_300_to_1000_K_1e-6_per_K": 12.9, "fully_quasi_harmonic_expansion_at_300_K_1e-6_per_K": 11.7, "mean_gruneisen_parameter_at_300_K": 1.28, "mean_frequency_by_third_of_the_modes_cm-1": {"lowest": 223, "middle": 346, "highest": 1211}, "gruneisen_parameter_by_third_of_the_modes": {"lowest": 1.1, "middle": 1.8, "highest": 0.1}, "part_of_mean_expansion_by_third_of_the_modes_1e-6_per_K": {"lowest": 4.5, "middle": 6.6, "highest": 0.1}, "thermal_pressure_at_300_K_MPa_per_K": 3.1, "zero_point_swelling_percent_of_volume": 1.14, "volume_at_300_K_Å3_per_atom": 11.04, "density_at_300_K_g_per_cm3": 2.42, "static_bulk_modulus_GPa": 96, "bulk_modulus_at_0_K_GPa": 92, "bulk_modulus_at_300_K_GPa": 90, "heat_capacity_at_constant_pressure_at_300_K_J_per_K_mol_atoms": 16.3, "specific_heat_at_300_K_J_per_g_K": 1.01, "calculated_wavevectors": [{"at": "q = (1/4, 0, 1/4)", "percent_of_zone": 25.0, "modes_as_cm-1_and_gruneisen_parameter": [[118, 0.1], [131, 1.3], [216, 1.71], [251, 1.41], [307, 2.39], [313, 2.56], [342, 1.04], [441, 1.04], [684, -0.02], [714, 0.15], [1345, 0.34], [2096, 0.34]]}, {"at": "q = (0, 1/4, 5/4)", "percent_of_zone": 25.0, "modes_as_cm-1_and_gruneisen_parameter": [[139, -0.1], [215, 1.04], [239, 1.8], [269, 0.84], [309, 1.97], [312, 2.61], [358, 1.57], [374, 1.52], [683, -0.02], [703, 0.05], [1335, 0.32], [2176, 0.32]]}, {"at": "q = (1/4, 1/4, 3/4)", "percent_of_zone": 50.0, "modes_as_cm-1_and_gruneisen_parameter": [[199, 0.74], [239, 1.17], [271, 1.15], [289, 1.76], [317, 1.69], [327, 2.39], [356, 1.75], [394, 1.32], [695, 0.03], [711, 0.09], [1337, 0.33], [2073, 0.32]]}]}, "ground_state": {"method": "r²SCAN", "program": "dft", "energy_above_hull_meV_per_atom": 0, "magnetic_order": "none"}, "notes_on_the_results": {"notes": ["As a check, a set that samples the zone more coarsely (2 special wavevectors, in supercells of up to 16 atoms) gives a mean coefficient of 11.4 × 10⁻⁶/K and a mean Grüneisen parameter of 1.29, both at 300 K. Along an axis the two sets' coefficients differ by up to 0.3 × 10⁻⁶/K. Both sets were chosen from the lattice alone, since none of the learned potentials could guide the choice.", "By 1300 K its length along an axis has changed by over 1.7%, beyond which this first-order theory isn't trusted. At face value, and if the crystal stays solid, its mean coefficient is 13.8 × 10⁻⁶/K at 1300 K, which isn't counted as a result.", "In the coarser set of wavevectors, the Grüneisen parameters of the groups of modes differ by up to 0.12, and their mean frequencies by up to 4%.", "Modes with a negative Grüneisen parameter cancel under 1% of what the rest adds to the mean coefficient. In the coarser set that share is 0%.", "In DFT the crystal has no imaginary mode at the wavevectors that were calculated for these numbers, at the volume that it has at rest. But in the learned potentials PET-OMAD, PET-MAD and PET-OMat, which relax the structure in place of DFT, the crystal has imaginary modes of 50i, 72i and 59i cm⁻¹ at rest or under a slight strain. None of the distortions that DFT tried, which a separate search in learned potentials chose and which were frozen in with nothing relaxed, lowers its energy by as much as 0.3 meV per atom. If it has a very soft mode after all, so few wavevectors miss what that adds.", "A separate calculation of its harmonic spectrum, by frozen waves, found no imaginary mode at its own wavevectors.", "The remaining notes are on the crystal's structure and ground state.", "Learned potentials relaxed some other structures of this formula and put them higher, and DFT didn't calculate them, so one may still be lower."]}, "run_times": {"this_property": ["The learned potential PET-OMAD, relaxation, and quasi-harmonic phonons in supercells (4-atom unit cell): 1.9 min on 4 vCPUs (AMD EPYC).", "The learned potential PET-MAD, relaxation, and quasi-harmonic phonons in supercells (4-atom unit cell): 2.5 min on 4 vCPUs (AMD EPYC).", "The learned potential PET-OMat, relaxation, and quasi-harmonic phonons in supercells (4-atom unit cell): 2.0 min on 4 vCPUs (AMD EPYC).", "The learned potential PET-MAD, search for soft phonons and shears in small supercells, with nothing relaxed (4-atom unit cell, 18 irreducible q-points): 42 s on 4 vCPUs (AMD EPYC).", "The learned potential PET-OMat, search for soft phonons and shears in small supercells, with nothing relaxed (4-atom unit cell, 18 irreducible q-points): 35 s on 4 vCPUs (AMD EPYC).", "r²SCAN single point, 3 runs: from 5 s (8 atoms, 432 k-points) to 6 s (12 atoms, 288 k-points) on 4 vCPUs, summing to 17 s.", "r²SCAN single point (16 atoms, 289 k-points): 5 s on 16 vCPUs (AMD EPYC).", "r²SCAN single point, 105 runs: from 3 s (4 atoms, 500 k-points) to 19 s (16 atoms, 60 k-points) on 4 vCPUs, summing to 20 min.", "Together these used 1.9 vCPU-hours."]}}